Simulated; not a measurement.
{"formula": "NaMgP", "space_group": "P4/nmm", "property": "relaxed structure and formation energy", "method": {"name": "r²SCAN", "program": "dft", "known_error": "On compounds other than oxides and halides in our tests, it missed measured formation enthalpies by 0.06 eV per atom and volumes by 1.6% on average. Its competing phases and elements may have used any of our builds. Put on one zero, their energies agreed within 0.13 meV per atom in nine of ten, but about one magnetic run in fifty ended in another state."}, "notes": ["A learned potential took the relaxation's first steps, and DFT finished it. No distortion of lower symmetry was looked for, except any that an order of spins or orbitals brings, so the crystal may be unstable against one.", "The hull is built from a list of measured and predicted phases of these elements, in the same method. Most of those were relaxed by a learned potential and then loosely by DFT, which in a few left the potential's cell as it was.", "The formation energy is relative to bcc Na, hcp Mg and black P (measured enthalpies usually start from red P or else from white P, which lies higher).", "The gap in r²SCAN is typically 20 to 30% too narrow, by our tests."], "values": {"formation_energy_eV_per_atom": -0.772, "energy_above_hull_meV_per_atom": 0, "cohesive_energy_eV_per_atom": 2.83, "band_gap_eV": 2.36, "gap_is_direct": true, "least_direct_gap_eV": 2.36, "density_g_per_cm3": 2.0, "volume_Å3_per_atom": 21.66, "magnetic_order": "none", "dimensions_of_bonding": 3, "is_polar": false, "nearest_neighbours_Å": {"Mg–P": 2.62, "Na–P": 2.92}, "neighbours": {"Na": "4 P at 2.92 Å [NaP₄ tetrahedron, angles 99 to 115°]", "Mg": "4 P at 2.62 Å [MgP₄ tetrahedron, angles 106 to 116°]", "P": "4 Mg at 2.62 Å and 4 Na at 2.92 Å [PMg₄Na₄ cube]"}, "shortest_distances_of_other_pairs_Å": {"Na–Na": 3.15, "Mg–Mg": 3.15, "Na–Mg": 3.28}, "lowest_mixture_of_other_formulas": [{"formula": "Mg3P2", "space_group": "Ia-3", "share_of_atoms": 0.556, "formation_energy_eV_per_atom": -0.824, "structure_is_from": "the Materials Project"}, {"formula": "Na3P", "space_group": "P6_3/mmc", "share_of_atoms": 0.444, "formation_energy_eV_per_atom": -0.469, "structure_is_from": "the Materials Project"}], "energy_above_that_mixture_meV_per_atom": -106}, "structure": {"origin_choice": 2, "cell": {"a": 4.448, "c": 6.569}, "sites": [["Na", "2a", 0.75, 0.25, 0], ["Mg", "2b", 0.75, 0.25, 0.5], ["P", "2c", 0.25, 0.25, 0.2889]], "relaxed_in": "r²SCAN", "before_relaxation": {"source": "a calculated one from the Alexandria database", "space_group": "P4/nmm", "origin_choice": 2, "cell": {"a": 4.472, "c": 6.614}, "sites": [["Na", "2a", 0.75, 0.25, 0], ["Mg", "2b", 0.75, 0.25, 0.5], ["P", "2c", 0.25, 0.25, 0.289]]}}, "notes_on_the_results": {"notes": ["Through its 4 P, Na shares edges with 4 Na and 2 Mg, and corners with 4 Na (Na–P–Na 99°) and 12 Mg. Through its 4 P, Mg shares edges with 2 Na and 4 Mg, and corners with 12 Na and 4 Mg (Mg–P–Mg 116°).", "Another structure of this formula, one built by analogy with a form of NaMgAs, in space group P4/nmm too, lies 5 meV per atom above the crystal, which counts as a tie, and its volume is about 2% smaller.", "The relaxed crystal is itself among the listed phases, one from our own calculations.", "No moments survive from a start with parallel spins.", "The band gap is direct, at a point near k = (0, 0, 0.06). Here k is in the reciprocal axes of the conventional cell."]}, "run_times": {"relaxation_and_ground_state": ["The learned potential PET-MAD, first guess at the structure, which DFT may not use (6 atoms): 14 s on 4 vCPUs (AMD EPYC).", "r²SCAN single point, 2 runs (6 atoms): 4 s (294 k-points) and 5 s (64 k-points, spin-polarised) on 4 vCPUs (Intel Xeon).", "r²SCAN relaxation (6 atoms, 64 k-points, 4 steps): 4 s on 4 vCPUs (Intel Xeon).", "r²SCAN single point with band energies, 4 runs (6 atoms, 64 k-points): from 3 s (bands at 13 k-points) to 4 s (bands at 6 k-points) on 4 vCPUs (Intel Xeon), summing to 14 s.", "Together these used 2.7 vCPU-minutes."]}}